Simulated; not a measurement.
{"formula": "LiEuF4", "space_group": "I4_1/a", "property": "effective masses", "method": {"name": "r²SCAN without spin–orbit coupling or phonons, as the bare bands' conductivity masses, averaged over each edge's carriers at 300 K", "program": "The DFT code and BoltzTraP2 26.3.1"}, "notes": ["A carrier's mass is the harmonic mean over directions.", "The distance to the next band is the least at one k-point, among the states within 0.1 eV of the edge.", "Spin–orbit coupling on its heavy atoms can change the masses markedly.", "The moments are held in their order, which a real crystal may have lost at 300 K. Another order, even of nearly the same energy, can halve or double a heavy mass.", "Values are capped at 50 mₑ. A heavier mass is only rough, and the interpolation's noise can make it far too light.", "Coordinates of k are in the reciprocal axes of the conventional cell.", "The remaining notes are on the crystal's structure and ground state.", "r²SCAN puts Eu's filled 4f levels too high, which narrows the gap of a compound of divalent Eu or closes it, and its volume can be 5% too small. It also binds trivalent Eu too weakly, by about 0.6 eV for each Eu atom beyond its usual error, in our test against measurement.", "Beside the open 4f shell of trivalent Ce, Eu or Yb, the gap in r²SCAN usually opens at the 4f levels, and was 4 to 8 times too narrow in our tests on five oxides.", "r²SCAN can choose the wrong magnetic order, or give one to a crystal that really has none."], "caution": "Some of these results are doubtful; see the notes after them.", "structure": {"origin_choice": 2, "cell": {"a": 5.213, "c": 11.031}, "sites": [["Li", "4a", 0, 0.25, 0.125], ["Eu", "4b", 0, 0.25, 0.625], ["F", "16f", 0.164, 0.0239, 0.7921]], "relaxed_in": "r²SCAN", "starting_structure": "a guess, made by putting other elements into another crystal's structure, and relaxing or resizing it with learned potentials"}, "values": {"electron_mass_mₑ": "over 50", "electron_masses_by_direction_mₑ": {"in the ab plane": "over 50", "along c": "over 50"}, "electron_density_of_states_mass_mₑ": "over 50", "conduction_bottom_at": "Γ", "distance_to_the_next_conduction_band_of_its_spin_eV": 3.74, "hole_mass_mₑ": "over 50", "hole_masses_by_direction_mₑ": {"in the ab plane": "over 50", "along c": "over 50"}, "hole_density_of_states_mass_mₑ": "over 50", "valence_top_at": "zone-boundary point k = (0.5, 0.5, 0)", "distance_to_the_next_valence_band_of_its_spin_eV": 0.0}, "ground_state": {"method": "r²SCAN", "program": "dft", "energy_above_hull_meV_per_atom": 0, "magnetic_order": "antiferromagnetic"}, "notes_on_the_results": {"notes": ["Electrons, whose edge lies at Γ: 1300 mₑ in the ab plane and 2400 along c, with a harmonic mean of 1500. Their density-of-states mass, with all bands and valleys, is 53 mₑ. At the edge's own wavevector, the next band of its spin lies 3.75 eV higher. Among the states within 0.1 eV of the edge, that vertical distance falls to about 3.74 eV.", "The valence band comes within 0.02 eV of its top at Γ too.", "Holes, whose edge lies at the zone-boundary point k = (0.5, 0.5, 0): 630 mₑ in the ab plane and 2400 along c, with a harmonic mean of 840. Their band comes within 0.02 eV of that edge at Γ, where the gap counts as direct. Their density-of-states mass, with all bands and valleys, is 100 mₑ. At the edge's own wavevector, the next band of its spin lies 0.02 eV lower. Among the states within 0.1 eV of the edge, that vertical distance falls to zero.", "The gap of these bands, 1.07 eV, is well under HSE06's, 5.43, so their edges may be other states than the real ones, or have other shapes.", "The remaining notes are on the crystal's structure and ground state.", "Its Eu has a moment of about 6 μB, which marks it as trivalent, or nearly so. The real trivalent ion has no moment in its ground state, since its orbital moment, which is left out here, cancels its spin. r²SCAN also puts its one empty majority-spin 4f level at or just above the Fermi level, which closes any real gap or makes it far too narrow."], "on_the_method": {"known_error": "We have no test on magnets or on bands as narrow as its electrons' and holes', whose masses depend strongly on the functional, and whose real carriers often hop as small polarons."}}, "run_times": {"this_property": ["r²SCAN single point with band energies, 4 runs (12 atoms, 245 k-points, spin-polarised): from 10 s (bands at 67 k-points) to 33 s (bands at 320 k-points) on 16 vCPUs, summing to 93 s.", "BoltzTraP2, band interpolation and Boltzmann transport (12 atoms, 8 bands, 67 irreducible k-points): 6 s on 4 vCPUs (Intel Xeon).", "Together these used 25 vCPU-minutes."]}}